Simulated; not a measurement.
{"formula": "RbNaTaCl6", "space_group": "P-31c", "property": "orbital make-up of the electronic states", "method": {"name": "r²SCAN+rVV10, with Löwdin's projections of the states", "program": "our DFT code", "known_error": "In our tests on 61 crystals, our DFT code and VASP agreed within 0.05 eV on a centre and 1 point on a share nine times in ten, but another choice of orbitals often changes a share by 10 to 60% of itself, and typically moves a centre by 0.1 eV, or by 0.3 for an early metal's d and 0.7 for a metal's p."}, "notes": ["Our DFT code projects the states on free atoms' orbitals, made orthogonal by Löwdin's method, and our own script averages over energy, so counts and shares are approximate.", "A shell's centre is the mean energy of the middle 80% of its filled states, over all its element's atoms, and its marks are the means around their 10% and 90% points. Its count includes its share of the bonds, so a formally empty shell has one too.", "Energies are from the valence-band top, and states are counted down to −17 eV. A shell may have gaps between its marks, so its centre is a mean and needn't be a level. Weight in a distant band can pull a mark far out, and the centre too.", "The shares of the highest filled and the lowest empty state are means over any states that are degenerate with them. Those within 0.3 eV can differ, since a flatter band nearby can outweigh that state.", "The rest of the states lies in shells that aren't named, such as most elements' outer s, or in no orbital, as between the atoms. Most metals' empty p shells aren't projected on, so their neighbours' counts and shares take in part of that weight.", "These states are calculated without spin–orbit coupling, which would split Rb 4p and Ta 5d.", "The remaining notes are on the crystal's structure and ground state.", "Without a U, the gap in r²SCAN+rVV10 of a compound with moments on an open d shell can be several times too narrow.", "The magnetic orders were compared without spin–orbit coupling, which is strong on Ta, and can change which is lowest.", "r²SCAN+rVV10 can choose the wrong magnetic order, or give one to a crystal that really has none."], "caution": "The crystal's structure or ground state is in some doubt; see the notes after the results.", "values": {"filled_shells": {"Rb 4p": {"electrons_per_atom": 6.0, "centre_eV": -11.47, "lower_mark_eV": -11.5, "upper_mark_eV": -11.4}, "Ta 5d": {"electrons_per_atom": 3.3, "centre_eV": null, "lower_mark_eV": null, "upper_mark_eV": -0.1}, "Cl 3p": {"electrons_per_atom": 5.5, "centre_eV": -4.48, "lower_mark_eV": -5.9, "upper_mark_eV": -3.4}}, "shares_within_0.3_eV_of_the_valence_band_top_percent": {"Ta 5d": 71, "Cl 3p": 24, "the rest": 5}, "shares_within_0.3_eV_of_the_conduction_band_bottom_percent": {"Ta 5d": 74, "Cl 3p": 21, "the rest": 5}, "shares_of_the_highest_filled_state_percent": {"Ta 5d": 70, "Cl 3p": 27, "the rest": 3}, "shares_of_the_lowest_empty_state_percent": {"Ta 5d": 74, "Cl 3p": 17, "the rest": 9}, "other_spins_edge_below_the_valence_band_top_eV": 3.27, "other_spins_edge_above_the_conduction_band_bottom_eV": 0.4, "top_and_bottom_have_opposite_spins": false}, "structure": {"cell": {"a": 6.816, "c": 13.714}, "sites": [["Rb", "2b", 0, 0, 0], ["Na", "2c", "1/3", "2/3", 0.25], ["Ta", "2d", "2/3", "1/3", 0.25], ["Cl", "12i", 0.038, 0.3873, 0.647]], "relaxed_in": "r²SCAN+rVV10", "starting_structure": "a calculated one from the Alexandria database"}, "ground_state": {"method": "r²SCAN+rVV10", "program": "our DFT code", "energy_above_hull_meV_per_atom": 86, "magnetic_order": "ferromagnetic", "kind_of_order_is_decided_in_this_method": false}, "notes_on_the_results": {"notes": ["Part of Ta 5d lies far down, among the s bands, which pull its lower mark down to −12.3 eV, and can pull its centre too, which comes out at −5.00 eV, so neither is given as a value.", "The highest energy at which Rb 4p holds most of the states is −11.43 eV, and the next band begins 4.70 eV above that.", "The remaining notes are on the crystal's structure and ground state.", "The magnetic order is undecided, since the lowest states are too close to rank with confidence.", "A distortion to a lower symmetry strains the crystal by up to 0.6% and shifts atoms by up to 0.04 Å, which is averaged out in the structure that is given."]}, "run_times": {"this_property": ["Our DFT code, r²SCAN+rVV10 single point with density of states (18 atoms, 75 k-points, 400-point k-mesh for the density of states, spin-polarised): 2.7 min on 16 vCPUs (Intel Xeon)."]}}